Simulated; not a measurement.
{"formula": "Fr2KVF6", "space_group": "R-3m", "property": "electric field gradients and quadrupole couplings", "method": {"name": "r²SCAN+U (U = 1 eV on V)", "program": "dft", "known_error": "In our tests on 74 crystals, none a known magnet or with a U, 83 quadrupole couplings lay typically 10% from the measured ones, but small ones can be far off, and in four salts with nearly degenerate d orbitals Fe's Mössbauer splittings were mostly 1.6 to 3 times too large."}, "notes": ["The gradients are for atoms at rest. Vzz is the tensor's principal value of largest size. A coupling is the size of eQVzz/h, for the isotope's tabulated quadrupole moment Q (Stone, IAEA, INDC(NDS)-0833, 2021).", "We haven't compared a gradient at Fr with measurement, so the known error doesn't cover it.", "The gradients are those of the magnetic state, whose order, uneven filling of the orbitals or slight distortion can give a site a gradient or an asymmetry that the structure's symmetry forbids. Where it makes a site's atoms differ, the largest is given. An NQR line leaves out the hyperfine field of that order, which would split it.", "The values leave out spin–orbit coupling.", "The remaining notes are on the crystal's structure and ground state.", "Nearly all the compounds of Fr from which the hull is built are copies of like elements' compounds, so a missing competing phase is likelier than usual.", "In our tests on five chlorides and bromides, the gap in r²SCAN with a U was up to 1.5 eV too narrow. We have tested no fluoride, whose gap may be several eV too narrow.", "r²SCAN+U can choose the wrong magnetic order, or give one to a crystal that really has none.", "With a U, an order of the d orbitals can distort a crystal far more than it really does."], "caution": "The crystal's structure or ground state is in some doubt; see the notes after the results.", "structure": {"cell": {"a": 6.457, "c": 15.888}, "sites": [["Fr", "6c", 0, 0, 0.2493], ["K", "3a", 0, 0, 0], ["V", "3b", 0, 0, 0.5], ["F", "18h", 0.1427, 0.8573, 0.5713]], "relaxed_in": "r²SCAN+U (U = 1 eV on V)", "starting_structure": "a guess, made by putting other elements into another crystal's structure, with its cell estimated from like compounds, by learned potentials and a fit to DFT's volumes"}, "values": {"sites": {"Fr": {"Vzz_1e21_V_per_m2": 1.45, "asymmetry": 0.0}, "K": {"Vzz_1e21_V_per_m2": -0.041, "asymmetry": 0.0, "isotope": "39K", "quadrupole_coupling_size_MHz": 0.06, "highest_NQR_line_MHz": 0.03}, "V": {"Vzz_1e21_V_per_m2": 8.46, "asymmetry": 0.0, "isotope": "51V", "quadrupole_coupling_size_MHz": 10.6, "highest_NQR_line_MHz": 2.28}, "F": {"Vzz_1e21_V_per_m2": 5.56, "asymmetry": 0.35, "Vzz_axis": "towards a neighbouring V"}}}, "ground_state": {"method": "r²SCAN+U", "program": "dft", "energy_above_hull_meV_per_atom": 0, "magnetic_order": "ferromagnetic", "kind_of_order_is_decided_in_this_method": false}, "notes_on_the_results": {"notes": ["By Löwdin's projections, F's p orbital along the axis of Vzz holds 1.85 electrons, and the two across it 1.94 each on average. These counts move charge from anions to cations, so they compare only between sites with like neighbours, and to about 0.03 electron. In our tests an imbalance of under 0.2 electron followed the gradient poorly.", "The remaining notes are on the crystal's structure and ground state.", "The crystal's structure is within 0.1 Å of space group Fm-3m.", "The crystal's relaxation began in space group Fm-3m with 10 atoms in the primitive cell, and didn't keep that symmetry.", "The magnetic order is undecided, since the lowest states are too close to rank with confidence.", "The electrons with a U may settle in several states, and this is the lowest that a search found in this cell."]}, "run_times": {"this_property": ["r²SCAN+U single point with electric field gradients (10 atoms, 6×6×6 k-mesh, spin-polarised): 21 s on 4 vCPUs (AMD EPYC).", "r²SCAN+U single point (10 atoms, 6×6×6 k-mesh, spin-polarised): 24 s on 4 vCPUs (AMD EPYC).", "Together these used 3.0 vCPU-minutes."]}}